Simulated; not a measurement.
{"formula": "Co2Sn3Te3", "space_group": "R-3", "property": "electric field gradients and quadrupole couplings", "method": {"name": "r²SCAN", "program": "dft", "known_error": "In our tests on 74 crystals, 83 quadrupole couplings of various elements lay typically 10% from the measured ones, and within 25% four times in five, though small ones can be far off."}, "notes": ["The gradients are for atoms at rest. Vzz is the tensor's principal value of largest size. A coupling is the size of eQVzz/h, for the isotope's tabulated quadrupole moment Q (Stone, IAEA, INDC(NDS)-0833, 2021). A site's number counts its element's sites in the structure's order.", "Spin–orbit coupling is left out, which can move the gradients at and beside Sn and Te. In our tests it moved some heavy elements' by next to nothing, and Bi's in Bi₂Se₃ by over half."], "caution": "Some of these results are doubtful; see the notes after them.", "structure": {"cell": {"a": 12.929, "c": 15.806}, "sites": [["Co", "6c", 0, 0, 0.2478], ["Co", "18f", 0.0007, 0.4986, 0.7538], ["Sn", "18f", 0.0047, 0.1635, 0.661], ["Sn", "18f", 0.0508, 0.2687, 0.9483], ["Te", "18f", 0.0115, 0.8376, 0.8341], ["Te", "18f", 0.0558, 0.4505, 0.1049]], "relaxed_in": "r²SCAN", "starting_structure": "a calculated one from the Materials Project"}, "values": {"sites": {"Co1": {"Vzz_1e21_V_per_m2": -1.68, "asymmetry": 0.0, "Vzz_axis": "along c", "isotope": "59Co", "quadrupole_coupling_size_MHz": 17.0, "highest_NQR_line_MHz": 3.65}, "Co2": {"Vzz_1e21_V_per_m2": -1.24, "asymmetry": 0.62, "Vzz_axis": "at 56° to its shortest bond (to Sn)", "isotope": "59Co", "quadrupole_coupling_size_MHz": 12.6, "highest_NQR_line_MHz": 2.58}, "Sn1": {"Vzz_1e21_V_per_m2": -31.4, "asymmetry": 0.44}, "Sn2": {"Vzz_1e21_V_per_m2": -31.3, "asymmetry": 0.41}, "Te1": {"Vzz_1e21_V_per_m2": 6.93, "asymmetry": 0.96}, "Te2": {"Vzz_1e21_V_per_m2": -5.83, "asymmetry": 0.52}}}, "ground_state": {"method": "r²SCAN", "program": "dft", "energy_above_hull_meV_per_atom": 0, "magnetic_order": "none"}, "notes_on_the_results": {"notes": ["By Löwdin's projections, Co1's d orbitals hold 8.06 electrons, and dxy + dx²−y² − (dxz + dyz)/2 − dz² is −0.06, with z along the axis of Vzz; Co2's d orbitals hold 8.06 electrons, and dxy + dx²−y² − (dxz + dyz)/2 − dz² is −0.05, with z along the axis of Vzz. These counts move charge from anions to cations, so they compare only between sites with like neighbours, and to about 0.03 electron. A positive imbalance makes Vzz more positive, but uneven p orbitals, which aren't counted, often outweigh it.", "Where the asymmetry is near 1, Vzz's sign and axis say little.", "The remaining notes are on the crystal's structure and ground state.", "Without spin–orbit coupling, a narrow gap in r²SCAN of a compound of Sb, Te, Hg or Tl can be too wide as well as too narrow."]}, "run_times": {"this_property": ["r²SCAN single point with electric field gradients (32 atoms, 54 k-points): 35 s on 16 vCPUs (AMD EPYC).", "r²SCAN single point (32 atoms, 54 k-points): 49 s on 16 vCPUs (AMD EPYC).", "Together these used 22 vCPU-minutes."]}}